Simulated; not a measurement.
{"series": "In (in place of Ag) paired with another guest in Ag", "what_changes": "the other guest", "about": "These values are gathered from the members' own records, and the series may have further members that aren't given here. A pair of members is compared in the methods that have both. The methods disagree on it if two put it in opposite orders, each by more than any stated margin, and it's otherwise too close to tell if one is within that margin. Signs are counted likewise. A percentage is null where the mean size is within the margin. Agreement between methods doesn't show that they're right.", "quantities": [{"quantity": "the greatest binding energy among the forms calculated, positive where the two attract, in eV", "methods_and_checks": ["Plane-wave PAW DFT in VASP 6.6.1, at 0 K and with no zero-point energy, in one periodic supercell of the ideal crystal. The learned potential PET-MAD proposed starts, and r²SCAN relaxed them. PBEsol and RPBE are single points on those structures, scaled to each one's own volume, and might themselves prefer others. All three share r²SCAN's corrections for a denser k-mesh and for elastic images. Against five measured pairs of substitutional metals in Cu and Ag, r²SCAN's mean error is 0.03 eV (29%), and it missed our mark on their differences, so close members may be out of order. It binds six measured pairs with interstitial guests in Nb and Ta 8 to 80% too weakly, which met our mark for two interstitials, and missed it for an interstitial with a substitutional guest. Compounds haven't been checked. In three tests in Al and Cu, a larger cell moved r²SCAN's values by 0.001 to 0.08 eV (2 to 60%)."], "members": [{"member": "Cu (in place of Ag)", "note": "r²SCAN's are 2.87 Å apart.", "r²SCAN": 0.03, "PBEsol": 0.022, "RPBE": 0.021}, {"member": "Ga (in place of Ag)", "note": "r²SCAN's are 5.04 Å apart. Its own record lists doubts.", "r²SCAN": 0.006, "PBEsol": -0.019, "RPBE": 0.015}, {"member": "Mn (in place of Ag)", "note": "r²SCAN's are 5.05 Å apart.", "r²SCAN": 0.006, "PBEsol": 0.001, "RPBE": 0.015}, {"member": "Ni (in place of Ag)", "note": "r²SCAN's are 2.76 Å apart. Its own record lists doubts.", "r²SCAN": 0.107, "PBEsol": 0.097, "RPBE": 0.08}, {"member": "Pd (in place of Ag)", "note": "r²SCAN's are 2.79 Å apart. Its own record lists doubts.", "r²SCAN": 0.11, "PBEsol": 0.111, "RPBE": 0.094}, {"member": "Pt (in place of Ag)", "note": "r²SCAN's are 2.78 Å apart. Its own record lists doubts.", "r²SCAN": 0.124, "PBEsol": 0.113, "RPBE": 0.106}, {"member": "Rh (in place of Ag)", "note": "r²SCAN's are 2.74 Å apart. Its own record lists doubts.", "r²SCAN": 0.213, "PBEsol": 0.192, "RPBE": 0.175}, {"member": "Zn (in place of Ag)", "note": "r²SCAN's are 5.03 Å apart.", "r²SCAN": 0.008, "PBEsol": -0.003, "RPBE": 0.015}], "agreement": {"margin": 0.02, "all methods": {"on_each_member's_sign": {"agree": 5, "disagree": 0, "too_close_to_tell": 3}, "on_each_pair's_order": {"agree": 19, "disagree": 0, "too_close_to_tell": 9}}, "PBEsol against r²SCAN": {"on_each_member's_sign": {"agree": 5, "disagree": 0, "too_close_to_tell": 3}, "on_each_pair's_order": {"agree": 22, "disagree": 0, "too_close_to_tell": 6}, "mean_difference": -0.0112, "mean_absolute_difference_as_percent_of_the_mean_size": 15.2, "mean_absolute_difference_in_changes_between_members_as_percent_of_their_mean_size": 11.2}, "RPBE against r²SCAN": {"on_each_member's_sign": {"agree": 5, "disagree": 0, "too_close_to_tell": 3}, "on_each_pair's_order": {"agree": 19, "disagree": 0, "too_close_to_tell": 9}, "mean_difference": -0.0104, "mean_absolute_difference_as_percent_of_the_mean_size": 22.0, "mean_absolute_difference_in_changes_between_members_as_percent_of_their_mean_size": 24.4}}}, {"quantity": "the binding energy of the closest form calculated (r²SCAN's lowest of any within 0.15 Å of the least distance), positive where the two attract, in eV", "methods_and_checks": ["Plane-wave PAW DFT in VASP 6.6.1, at 0 K and with no zero-point energy, in one periodic supercell of the ideal crystal. The learned potential PET-MAD proposed starts, and r²SCAN relaxed them. PBEsol and RPBE are single points on those structures, scaled to each one's own volume, and might themselves prefer others. All three share r²SCAN's corrections for a denser k-mesh and for elastic images. Against five measured pairs of substitutional metals in Cu and Ag, r²SCAN's mean error is 0.03 eV (29%), and it missed our mark on their differences, so close members may be out of order. It binds six measured pairs with interstitial guests in Nb and Ta 8 to 80% too weakly, which met our mark for two interstitials, and missed it for an interstitial with a substitutional guest. Compounds haven't been checked. In three tests in Al and Cu, a larger cell moved r²SCAN's values by 0.001 to 0.08 eV (2 to 60%)."], "members": [{"member": "Cu (in place of Ag)", "note": "r²SCAN's are 2.87 Å apart.", "r²SCAN": 0.03, "PBEsol": 0.022, "RPBE": 0.021}, {"member": "Ga (in place of Ag)", "note": "r²SCAN's are 3.06 Å apart. Its own record lists doubts.", "r²SCAN": -0.048, "PBEsol": -0.101, "RPBE": -0.031}, {"member": "Mn (in place of Ag)", "note": "r²SCAN's are 2.97 Å apart.", "r²SCAN": -0.005, "PBEsol": -0.017, "RPBE": 0.004}, {"member": "Ni (in place of Ag)", "note": "r²SCAN's are 2.76 Å apart. Its own record lists doubts.", "r²SCAN": 0.107, "PBEsol": 0.097, "RPBE": 0.08}, {"member": "Pd (in place of Ag)", "note": "r²SCAN's are 2.79 Å apart. Its own record lists doubts.", "r²SCAN": 0.11, "PBEsol": 0.111, "RPBE": 0.094}, {"member": "Pt (in place of Ag)", "note": "r²SCAN's are 2.78 Å apart. Its own record lists doubts.", "r²SCAN": 0.124, "PBEsol": 0.113, "RPBE": 0.106}, {"member": "Rh (in place of Ag)", "note": "r²SCAN's are 2.74 Å apart. Its own record lists doubts.", "r²SCAN": 0.213, "PBEsol": 0.192, "RPBE": 0.175}, {"member": "Zn (in place of Ag)", "note": "r²SCAN's are 3.01 Å apart.", "r²SCAN": -0.03, "PBEsol": -0.06, "RPBE": -0.024}], "agreement": {"margin": 0.02, "all methods": {"on_each_member's_sign": {"agree": 7, "disagree": 0, "too_close_to_tell": 1}, "on_each_pair's_order": {"agree": 23, "disagree": 0, "too_close_to_tell": 5}}, "PBEsol against r²SCAN": {"on_each_member's_sign": {"agree": 7, "disagree": 0, "too_close_to_tell": 1}, "on_each_pair's_order": {"agree": 24, "disagree": 0, "too_close_to_tell": 4}, "mean_difference": -0.018, "mean_absolute_difference_as_percent_of_the_mean_size": 21.9, "mean_absolute_difference_in_changes_between_members_as_percent_of_their_mean_size": 17.3}, "RPBE against r²SCAN": {"on_each_member's_sign": {"agree": 7, "disagree": 0, "too_close_to_tell": 1}, "on_each_pair's_order": {"agree": 23, "disagree": 0, "too_close_to_tell": 5}, "mean_difference": -0.0095, "mean_absolute_difference_as_percent_of_the_mean_size": 21.0, "mean_absolute_difference_in_changes_between_members_as_percent_of_their_mean_size": 21.3}}}]}